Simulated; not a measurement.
{"fragment": "Si(CH3)3", "formula": "SiC3H9", "face": "Mo(110)", "about": "Part of a network of reactions for the thermal atomic layer deposition of Mo on itself. The slab was cut from the crystal at rev-vdW-DF2's lattice (a = 3.149 Å), and is 6.7 Å thick, with its lowest 50% of atoms held. In rev-vdW-DF2's tests of this slab with Cl, CO and an adatom, a finer k-mesh than the energies' moved an energy of adsorption by up to 0.03 eV (1.5%), a wider cell (where the site was the same) by 0.02 eV (0.8%), and more held layers by 0.02 eV (0.9%), where the percentages are of those energies' mean size. ", "method": "Plane-wave PAW DFT. rev-vdW-DF2 made the structures and vibrations, from starts that learned potentials proposed, and r²SCAN+rVV10, optB88-vdW and RPBE are single points on those structures. optB88-vdW is close kin to rev-vdW-DF2, so their agreement shows little, and RPBE has no dispersion, so it binds large fragments too weakly. A star marks what is adsorbed. Each fragment is alone in its cell on a clean face, where a film that grows is crowded and rough. Energies are electronic, with no zero-point energy unless they say so. The slab is Mo64, with its lowest 32 atoms held, in a cell of 1.12 nm² by 25 Å, with a dipole correction. Its k-mesh is 2×2 shifted for structures and 3×3 for energies, which are extrapolated from a Gaussian smearing of 0.2 eV. Each energy had a search for lower electronic states. rev-vdW-DF2's also tested for a magnet, and the other methods have spin only where it found one. Free molecules and solids were relaxed in rev-vdW-DF2 too, in cells and meshes of their own, and each method has one cutoff for them and the slab. Atoms count as bonded within 1.22 times the sum of their covalent radii plus 0.1 Å, and hollows of different stacking aren't told apart. Wavenumbers are with the slab held still, so by the reduced mass the stretch of a bond to one of its atoms is too low, by up to about half where that atom is much the lighter.", "search": "The learned potential PET-MAD relaxed 112 starts, which were made by docking it at random sites. It then tried 64 changes to the lowest. Another learned potential relaxed 144 more starts. DFT relaxed 4 of the proposed structures.", "known_errors": ["Against 9 binding energies of H, O and small molecules on Ru, Rh and Ir, derived from measurements, the mean absolute error was 0.33 eV (29% of the mean size) in rev-vdW-DF2, 0.49 (43%) in r²SCAN+rVV10, 0.33 (29%) in optB88-vdW and 0.29 (25%) in RPBE. In rev-vdW-DF2, all of them were too strong. RPBE's error is mostly that of NH₃ and two alkanes, which it binds too weakly or not at all. In rev-vdW-DF2, 7 differences between them of over 0.2 eV (0.61 on average) were 25% off, and 100% had the right sign. So rev-vdW-DF2 missed our pass mark (0.2 eV and 25%, with differences under 50% off and 85% right in sign). Trends between faces are barely tested. No measured case had a halogen, a precursor or a large ligand, or was on Mo or a compound.", "A random 75 early fragments were searched again, about three times as hard and from another seed. In rev-vdW-DF2 that found a state over 0.1 eV lower (3% of a mean formation energy) in 6 of them, by at most 0.8 eV. The larger ones among them had had about 50 to 65 starts on PET-MAD, where later ones have 112."], "formation_energy_eV": {"reaction": "3 CH4(g) + SiH4(g) → Si(CH3)3* + 3.5 H2(g)", "rev-vdW-DF2": -0.51, "r²SCAN+rVV10": -0.64, "optB88-vdW": -0.43, "RPBE": 0.89, "range": "1.53 eV, 248% of their mean size (0.21 eV without RPBE)", "signs": "differ, but only by RPBE's"}, "in_rev-vdW-DF2": {"bonded": "C to 1 Mo (×2); H to 1 Mo (×2); Si to 3 Mo", "bonds_to_the_slab_Å": {"C1–Mo(s)": [2.63], "H2–Mo(s)": [2.12], "Si5–Mo(s)": [2.63, 2.76, 2.76], "C10–Mo(s)": [2.63], "H13–Mo(s)": [2.12]}, "own_bonds_Å": {"C1–Si5": 1.93, "Si5–C6": 1.91, "Si5–C10": 1.93}, "bader_charge_e": -0.33, "bader_charges_e": {"C1": -0.74, "Si5": 1.74, "C6": -0.67, "C10": -0.74}, "work_function_eV": {"clean": 4.84, "with_it": 4.18}, "d_band_centre_of_the_bonded_atoms_when_clean_eV": -0.21, "largest_move_of_a_slab_atom_Å": 0.11, "wavenumbers_cm-1": "71 87 93 124 191 192 197 210 222 252 257 320 572 624 644 699 713 727 753 801 826 1214 1272 1282 1291 1309 1394 1405 1409 1417 2520 2523 2922 2946 2948 3003 3016 3018 3029", "poses_and_their_eV_above_it_on_the_structures_mesh": [["C to 1 Mo (×2); H to 1 Mo (×2); Si to 3 Mo", 0.0], ["Si to 3 Mo; C to 1 Mo (×2); H to 1 Mo (×2)", 0.11]], "structure_Å": "C1 0.00 0.00 2.73; H2 0.81 0.32 2.00; H3 0.51 -0.78 3.32; H4 -0.15 0.90 3.34; Si5 -1.73 -0.66 2.21; C6 -2.91 0.17 3.46; H7 -2.56 -0.08 4.48; H8 -3.94 -0.20 3.34; H9 -2.91 1.26 3.34; C10 -1.78 -2.52 2.73; H11 -0.88 -2.74 3.32; H12 -2.68 -2.68 3.34; H13 -1.81 -3.39 1.99; Mo(s) -0.16 0.17 0.11; Mo(s) -2.91 0.17 0.01; Mo(s) -2.00 -2.43 0.11"}, "run_times": ["a search for a fragment's poses with the learned potential PET-MAD (77 atoms): 479 s on 16 vCPUs (Intel Xeon).", "relaxations with a learned potential, and not DFT (77 atoms): 38 s on one shared H100.", "rev-vdW-DF2 relaxation of a slab, 5 runs (64 to 77 atoms): 29 to 290 s each on 16 vCPUs (AMD EPYC, Intel Xeon).", "rev-vdW-DF2 single point on a slab, with a search for lower electronic states, 3 runs (64 to 77 atoms): 20 to 497 s each on 16 vCPUs (AMD EPYC, Intel Xeon).", "r²SCAN+rVV10 single point on a slab, with a search for lower electronic states, 2 runs (64 to 77 atoms): 166 to 245 s each on 16 vCPUs (AMD EPYC, Intel Xeon).", "optB88-vdW single point on a slab, with a search for lower electronic states, 2 runs (64 to 77 atoms): 41 to 81 s each on 16 vCPUs (AMD EPYC, Intel Xeon).", "RPBE single point on a slab, with a search for lower electronic states, 2 runs (64 to 77 atoms): 45 to 62 s each on 16 vCPUs (AMD EPYC).", "rev-vdW-DF2 force constants of an adsorbate by finite differences in the DFT code, 3 runs (77 atoms): 432 to 552 s each on 16 vCPUs (AMD EPYC, Intel Xeon)."]}